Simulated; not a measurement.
{"formula": "CaFe4Al8", "space_group": "I4/mmm", "property": "relaxed structure and formation energy", "method": {"name": "r²SCAN", "program": "dft", "known_error": "On magnetic metals in our tests, it missed measured formation enthalpies by 0.08 eV per atom and volumes by 2% on average."}, "notes": ["A learned potential took the relaxation's first steps, and DFT finished it. No distortion of lower symmetry was looked for, except any that an order of spins or orbitals brings, so the crystal may be unstable against one.", "The hull is built from a list of measured and predicted phases of these elements, in the same method. Most of those were relaxed by a learned potential and then loosely by DFT, which in a few left the potential's cell as it was.", "In our tests the cohesive energies of 22 transition metals missed by 0.4 eV per atom on average, and a compound carries its elements' errors in proportion.", "The states at the Fermi level are averaged over about 0.1 eV.", "A label such as Al1 counts that element's sites, in the structure's order.", "The formation energy is relative to fcc Ca, ferromagnetic bcc Fe and fcc Al.", "Our list of phases has no other structure of this formula, so none was compared.", "r²SCAN puts the magnetic metals Cr, Fe and Co too low in energy beside many of their compounds, so one that has been made can seem unstable, most of all where that element is among its competing phases. In our tests, the formation energies of CoSb, Co₂P, Zr₂Co, HfCo₂, FeGe, FeSi and Cr₃Si lay about 0.1 to 0.2 eV per atom above measured ones, but those of Pt's alloys with Cr or Fe (CrPt₃, FePt, FePt₃ and Fe₃Pt) lay about as far below.", "r²SCAN can give a metal moments that are too large, or that the real one lacks, and can choose the wrong order."], "values": {"formation_energy_eV_per_atom": -0.301, "energy_above_hull_meV_per_atom": 0, "cohesive_energy_eV_per_atom": 4.11, "band_gap_eV": 0.0, "states_at_fermi_level_per_eV_per_atom": 0.45, "unenhanced_sommerfeld_coefficient_mJ_per_K2_per_mol_of_atoms": 1.07, "density_g_per_cm3": 4.13, "volume_Å3_per_atom": 14.82, "magnetic_order": "ferromagnetic", "kind_of_order_is_decided_in_this_method": true, "net_moment_μB_per_formula_unit": 7.87, "dimensions_of_bonding": 3, "is_polar": false, "nearest_neighbours_Å": {"Fe–Fe": 2.52, "Fe–Al": 2.53, "Ca–Al": 2.96}, "neighbours": {"Ca": "12 Al (4 at 2.96 and 8 at 3.20 Å) and 8 Fe at 3.34 Å", "Fe": "2 Fe at 2.52 Å, 8 Al (4 at 2.53 and 4 at 2.64 Å) and 2 Ca at 3.34 Å [icosahedron]", "Al1": "4 Fe at 2.64 Å, 9 Al (5 at 2.70 to 2.82 and 4 at 3.21 Å) and 1 Ca at 2.96 Å", "Al2": "4 Fe at 2.53 Å, 6 Al (2 at 2.70, 2 at 2.78 and 2 at 2.80 Å) and 2 Ca at 3.20 Å [distorted icosahedron]"}, "lowest_mixture_of_other_formulas": [{"formula": "Fe3Al4", "space_group": "C2/m", "share_of_atoms": 0.538, "formation_energy_eV_per_atom": -0.251, "structure_is_by_analogy": true}, {"formula": "CaAl2", "space_group": "Fd-3m", "share_of_atoms": 0.231, "formation_energy_eV_per_atom": -0.363, "structure_is_from": "the Materials Project"}, {"formula": "FeAl2", "space_group": "I4/mmm", "share_of_atoms": 0.231, "formation_energy_eV_per_atom": -0.251, "structure_is_by_analogy": true}], "energy_above_that_mixture_meV_per_atom": -25}, "structure": {"cell": {"a": 8.749, "c": 5.033}, "sites": [["Ca", "2a", 0, 0, 0], ["Fe", "8f", 0.25, 0.25, 0.25], ["Al", "8i", 0.3389, 0, 0], ["Al", "8j", 0.2734, 0.5, 0]], "relaxed_in": "r²SCAN", "before_relaxation": {"source": "a calculated one from the Materials Project", "space_group": "I4/mmm", "cell": {"a": 8.765, "c": 5.1}, "sites": [["Ca", "2a", 0, 0, 0], ["Fe", "8f", 0.25, 0.25, 0.25], ["Al", "8i", 0.3379, 0, 0], ["Al", "8j", 0.2716, 0.5, 0]]}}, "measured": ["The measured magnetic order is antiferromagnetic, in a canted C-type pattern, at 4 K, by neutron diffraction, on a powder (quoted by Marciniak et al., arXiv:2105.05064, 2021).", "A real order can be non-collinear, or repeat over a longer distance than any of the few arrangements that are calculated."], "notes_on_the_results": {"notes": ["The relaxed crystal is itself among the listed phases, one from the Materials Project, and the Materials Project or the COD lists a sample in its space group."]}, "run_times": {"relaxation_and_ground_state": ["r²SCAN single point, 4 runs (13 atoms): from 9 s (45 k-points, spin-polarised) to 53 s (256 k-points, spin-polarised, light settings) on 4 vCPUs (AMD EPYC), summing to 92 s.", "r²SCAN single point, 18 runs (spin-polarised): from 8 s (13 atoms, 256 k-points, light settings) to 3.0 min (52 atoms, 160 k-points) on 16 vCPUs (AMD EPYC), summing to 12 min.", "r²SCAN relaxation, 5 runs (spin-polarised): from 41 s (26 atoms, 90 k-points, 5 steps) to 2.0 min (26 atoms, 108 k-points, 6 steps) on 16 vCPUs (AMD EPYC), summing to 6.7 min.", "r²SCAN single point with band energies (13 atoms, 640 k-points, bands at 140 k-points, spin-polarised): 16 s on 16 vCPUs (AMD EPYC).", "Together these used 5.2 vCPU-hours."]}}